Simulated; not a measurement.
{"formula": "MoIr7", "space_group": "Fm-3m", "property": "relaxed structure and formation energy", "method": {"name": "r²SCAN", "program": "dft", "known_error": "On alloys and other crystals with few anions or none in our tests, it missed measured formation enthalpies by 0.05 eV per atom and volumes by 1.5% on average. Its competing phases and elements may have used any of our builds. Put on one zero, their energies agreed within 0.13 meV per atom in nine of ten, but about one magnetic run in fifty ended in another state."}, "notes": ["A learned potential took the relaxation's first steps, and DFT finished it. No distortion of lower symmetry was looked for, except any that an order of spins or orbitals brings, so the crystal may be unstable against one.", "The values with spin–orbit coupling rest on a further run, with no atom moved. All the others leave it out.", "The hull is built from a list of measured and predicted phases of these elements, in the same method. Most of those were relaxed by a learned potential and then loosely by DFT, which in a few left the potential's cell as it was.", "In our tests the cohesive energies of 22 transition metals missed by 0.4 eV per atom on average, and a compound carries its elements' errors in proportion.", "The states at the Fermi level are averaged over about 0.1 eV.", "A label such as Ir1 counts that element's sites, in the structure's order.", "The formation energy is relative to bcc Mo and fcc Ir.", "Our list of phases has no other structure of this formula, so none was compared."], "structure": {"cell": {"a": 7.708}, "sites": [["Mo", "4a", 0, 0, 0], ["Ir", "4b", 0.5, 0.5, 0.5], ["Ir", "24d", 0, 0.25, 0.25]], "relaxed_in": "r²SCAN", "before_relaxation": {"source": "a calculated one from the Alexandria database", "space_group": "Fm-3m", "cell": {"a": 7.761}, "sites": [["Mo", "4a", 0, 0, 0], ["Ir", "4b", 0.5, 0.5, 0.5], ["Ir", "24d", 0, 0.25, 0.25]]}}, "values": {"formation_energy_eV_per_atom": -0.143, "energy_above_hull_meV_per_atom": 38, "cohesive_energy_eV_per_atom": 7.08, "band_gap_eV": 0.0, "states_at_fermi_level_per_eV_per_atom": 0.72, "unenhanced_sommerfeld_coefficient_mJ_per_K2_per_mol_of_atoms": 1.69, "density_g_per_cm3": 20.91, "volume_Å3_per_atom": 14.31, "magnetic_order": "none", "formation_energy_with_spin_orbit_eV_per_atom": -0.14, "band_gap_with_spin_orbit_eV": 0.0, "states_at_fermi_level_with_spin_orbit_per_eV_per_atom": 0.7, "dimensions_of_bonding": 3, "is_polar": false, "nearest_neighbours_Å": {"Ir–Ir": 2.73, "Mo–Ir": 2.73}, "neighbours": {"Mo": "12 Ir at 2.73 Å [cuboctahedron]", "Ir1": "12 Ir at 2.73 Å [cuboctahedron]", "Ir2": "2 Mo at 2.73 Å and 10 Ir at 2.73 Å [cuboctahedron]"}, "lowest_mixture_of_other_formulas": [{"formula": "MoIr8", "space_group": "I4/mmm", "share_of_atoms": 0.9, "formation_energy_eV_per_atom": -0.161, "structure_is_from": "OQMD"}, {"formula": "MoIr3", "space_group": "P6_3/mmc", "share_of_atoms": 0.1, "formation_energy_eV_per_atom": -0.36, "structure_is_from": "the Materials Project"}], "energy_above_that_mixture_meV_per_atom": 38}, "notes_on_the_results": {"notes": ["No lower state came from starting with parallel or opposed spins."]}, "run_times": {"relaxation_and_ground_state": ["The learned potential PET-MAD, first guess at the structure, which DFT may not use (8 atoms): 11 s on 4 vCPUs (Intel Xeon).", "r²SCAN single point, 14 runs (8 atoms): from 7 s (7×7×7 k-mesh, light settings) to 21 s (7×7×7 k-mesh, spin-polarised, light settings) on 4 vCPUs (Intel Xeon), summing to 2.7 min.", "r²SCAN single point, 2 runs (16 atoms, spin-polarised, light settings): 16 s (256 k-points) and 20 s (216 k-points) on 16 vCPUs (Intel Xeon).", "r²SCAN relaxation (8 atoms, 7×7×7 k-mesh, 5 steps): 10 s on 4 vCPUs (Intel Xeon).", "r²SCAN single point with band energies (8 atoms, 7×7×7 k-mesh, bands at 72 k-points): 13 s on 4 vCPUs (Intel Xeon).", "r²SCAN single point with density of states (8 atoms, 6×6×6 k-mesh, 12×12×12 k-mesh for the density of states): 15 s on 4 vCPUs (Intel Xeon).", "r²SCAN+SOC single point with density of states (8 atoms, 6×6×6 k-mesh, 12×12×12 k-mesh for the density of states): 9 s on 16 vCPUs (AMD EPYC).", "Together these used 26 vCPU-minutes."]}}